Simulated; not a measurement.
{"material": "amorphous In₄₉Zn₂₆Sn₂₅ oxide", "family": "amorphous oxide semiconductors", "design": {"base": "In", "second": "Zn", "second_percent": 26, "third": "Sn", "third_percent": 25, "fourth": null, "fourth_percent": 0}, "nominal_atomic_percent": {"In": 19.64, "O": 59.92, "Sn": 10.02, "Zn": 10.42}, "method": "One cell of this glass, which learned potentials quenched from the melt and DFT then relaxed. One cell's values scatter about the glass's. Springs kept the hot anions from pairing. So fast a quench leaves more disorder than a real glass has, and the composition may really crystallise or unmix. VASP then calculated the cells in r²SCAN+rVV10 at one k-point, without spin. A cell counts as relaxed if no force is over 0.15 eV/Å. A learned potential proposes how the ions follow a strain or a field, and directions in which it slides are pinned. That can leave one cell's modulus a fifth too high. The moduli are Voigt's averages, an upper bound. Neighbours are counted within 1.32 times the cation's usual distance to its three nearest anions, and their means are over the cations. The mean bond length averages each kind of bond's median. The formation energy is from the elements' crystals and molecules, whose runs had their own cutoff and k-meshes, with no correction. The electrons' responses are plain r²SCAN's. ε∞ is from our DFT code, by perturbation theory on a 3×3×3 mesh, with the cells as VASP had relaxed them. The ions' part of κ is VASP's, with Born charges from a finite field at one k-point. The spectrum is VASP's, of independent electrons on a 3×3×3 mesh, with the empty bands raised by HSE06's shift. Tauc's line is fitted where α is 30,000 to 200,000 per cm, and no gap is given where it ends well below the cells' lowest transitions. The index is at 633 nm, from our DFT code's ε∞, with that spectrum's dispersion.", "check_against_measurements": {"summary": "Against measurements on dense films and bulk glasses of oxides and oxynitrides, this method's mean error, and its root-mean-square error in a change, were: density 1% low and 5% (45 cases); Young's modulus 18% low and 21% (29 cases); index 1% high and 3% (34 cases); dielectric constant κ 3% low and 37% (76 cases); Tauc gap 13% low and 23% (31 cases, and 1 with no value). Over amorphous materials of all sorts, they were 1% high and 2% for 50 bond lengths, and 1% high and 13% for 53 coordination numbers. No formation energy or thermal conductivity was compared. Those cases had ε∞ from VASP's finite field at one k-point, so the index and κ with our DFT code's ε∞ haven't been compared with measurements.", "properties": {"density": {"bar": "met", "least_change_taken_as_resolved": "12%"}, "Young's modulus": {"bar": "missed, with an error in a change of 21% (23% among films), against a bar of 11% and 64% for predicting no change", "least_change_taken_as_resolved": "26%"}, "refractive index": {"bar": "missed, with an error in a change of 4.1% among films, against a bar of 3.5% and 19% for predicting no change", "least_change_taken_as_resolved": "7%"}, "dielectric constant κ": {"bar": "missed, with an error in a change of 37% (45% among films), against a bar of 15% and 90% for predicting no change", "least_change_taken_as_resolved": "57%"}, "mean bond length": {"bar": "missed, with an error in a change of 2.7% among films, against a bar of 2% and 22% for predicting no change", "least_change_taken_as_resolved": "4%"}, "mean coordination number": {"bar": "missed, with an error in a change of 13% (15% among films), against a bar of 10% and 69% for predicting no change", "least_change_taken_as_resolved": "17%"}}}, "atoms_in_the_cell": {"In": 20, "O": 60, "Sn": 10, "Zn": 10}, "density_g_per_cm3": 6.4, "youngs_modulus_gpa": 97.286, "mean_coordination": 5.275, "mean_bond_length_angstrom": 2.089, "formation_energy_ev_per_atom": -1.719, "static_dielectric_constant": 13.897, "refractive_index": 2.155, "bulk_modulus_gpa": 92.87, "shear_modulus_gpa": 36.7, "electronic_dielectric_constant": 4.356, "hse06_gap_between_levels_at_gamma_ev": 2.275, "failures": [], "structure_from_the_learned_potential": {"cubic_cell_side_angstrom": 10.985, "positions_angstrom": {"In": [[2.857, 0.909, 2.406], [8.353, 5.837, 2.211], [2.084, 6.747, 9.629], [1.521, 8.313, 6.07], [8.024, 0.138, 5.37], [1.855, 4.501, 6.609], [5.836, 2.298, 3.151], [5.105, 6.262, 7.71], [9.561, 5.249, 5.984], [10.417, 6.973, 8.309], [2.434, 1.431, 8.754], [10.712, 0.614, 7.192], [5.176, 8.524, 5.149], [8.692, 8.147, 4.442], [5.329, 0.152, 7.66], [10.763, 3.668, 8.907], [3.169, 0.689, 5.5], [4.998, 1.064, 10.833], [0.205, 10.756, 4.14], [0.007, 1.03, 0.289]], "O": [[6.368, 1.14, 9.298], [8.306, 3.801, 2.407], [2.532, 8.649, 10.627], [1.701, 7.558, 2.28], [4.255, 5.827, 2.444], [4.444, 0.909, 3.729], [6.006, 2.327, 1.135], [5.607, 5.031, 9.893], [9.099, 8.384, 9.235], [9.318, 5.111, 8.184], [7.114, 7.365, 3.006], [5.169, 10.106, 0.581], [3.869, 1.669, 7.191], [1.098, 8.231, 8.082], [8.295, 3.699, 5.449], [9.335, 6.146, 4.131], [6.834, 1.393, 6.631], [1.284, 10.51, 6.073], [5.508, 3.852, 4.436], [9.876, 7.362, 2.066], [3.701, 2.559, 10.007], [7.664, 1.418, 3.668], [8.918, 10.356, 7.173], [10.793, 9.706, 0.312], [8.969, 1.072, 0.627], [0.686, 0.326, 9.063], [0.031, 8.531, 4.528], [7.024, 6.778, 8.192], [9.14, 7.439, 6.564], [2.671, 4.332, 4.694], [3.826, 7.541, 8.64], [0.067, 6.972, 10.361], [3.889, 10.816, 9.284], [4.898, 9.012, 3.147], [10.829, 3.765, 4.865], [8.228, 6.3, 0.116], [3.16, 7.524, 4.936], [8.222, 3.473, 10.037], [2.699, 3.011, 2.062], [0.676, 6.209, 5.68], [2.903, 5.346, 10.948], [1.76, 1.514, 4.25], [3.825, 4.71, 7.358], [7.137, 9.105, 5.656], [9.937, 1.117, 5.244], [5.515, 6.477, 5.612], [10.741, 2.048, 2.661], [4.274, 10.041, 6.177], [1.168, 2.675, 7.508], [0.794, 5.078, 2.558], [9.059, 10.082, 3.661], [0.667, 2.891, 10.551], [5.317, 7.553, 0.226], [9.574, 2.112, 8.102], [1.897, 10.107, 3.04], [1.02, 5.368, 8.361], [2.008, 0.431, 0.607], [7.939, 9.224, 0.95], [6.091, 9.329, 8.487], [6.577, 3.849, 7.858]], "Sn": [[7.569, 5.3, 9.455], [4.482, 8.965, 9.939], [4.295, 5.447, 4.383], [0.26, 6.762, 3.533], [9.527, 8.065, 0.209], [9.267, 2.723, 3.956], [7.684, 2.24, 8.418], [7.852, 8.671, 7.697], [6.179, 8.604, 1.672], [1.26, 3.333, 3.473]], "Zn": [[6.484, 3.379, 5.979], [3.062, 8.511, 3.216], [4.807, 5.694, 0.498], [8.617, 10.781, 1.934], [7.951, 2.682, 0.818], [1.522, 9.34, 1.209], [2.383, 5.843, 1.731], [2.382, 3.458, 0.213], [1.027, 9.512, 9.581], [4.7, 3.616, 8.722]]}}, "structure_relaxed_by_dft": {"cubic_cell_side_angstrom": 10.976, "positions_angstrom": {"In": [[2.875, 0.903, 2.4], [8.343, 5.828, 2.207], [2.086, 6.737, 9.618], [1.514, 8.307, 6.064], [8.007, 0.138, 5.363], [1.848, 4.484, 6.605], [5.832, 2.318, 3.142], [5.109, 6.247, 7.716], [9.555, 5.242, 5.976], [10.408, 6.966, 8.306], [2.431, 1.418, 8.759], [10.703, 0.622, 7.188], [5.171, 8.515, 5.158], [8.677, 8.138, 4.432], [5.328, 0.152, 7.652], [10.747, 3.665, 8.91], [3.165, 0.707, 5.505], [4.991, 1.062, 10.829], [0.206, 10.754, 4.13], [0.015, 1.021, 0.293]], "O": [[6.369, 1.123, 9.297], [8.293, 3.79, 2.414], [2.534, 8.634, 10.623], [1.705, 7.545, 2.286], [4.25, 5.835, 2.442], [4.448, 0.924, 3.737], [6.002, 2.334, 1.127], [5.6, 5.031, 9.877], [9.098, 8.391, 9.234], [9.307, 5.106, 8.175], [7.104, 7.357, 3.004], [5.157, 10.101, 0.589], [3.871, 1.685, 7.197], [1.099, 8.222, 8.075], [8.286, 3.692, 5.449], [9.322, 6.135, 4.123], [6.824, 1.397, 6.619], [1.284, 10.504, 6.071], [5.489, 3.864, 4.431], [9.864, 7.362, 2.071], [3.7, 2.553, 9.996], [7.649, 1.411, 3.66], [8.903, 10.36, 7.175], [10.792, 9.702, 0.328], [8.965, 1.065, 0.606], [0.676, 0.328, 9.064], [0.029, 8.529, 4.524], [7.028, 6.778, 8.188], [9.139, 7.441, 6.558], [2.657, 4.337, 4.682], [3.82, 7.532, 8.623], [0.067, 6.958, 10.359], [3.882, 10.797, 9.263], [4.908, 9.018, 3.155], [10.826, 3.755, 4.861], [8.224, 6.294, 0.117], [3.161, 7.51, 4.931], [8.219, 3.471, 10.028], [2.703, 3.007, 2.058], [0.677, 6.201, 5.679], [2.903, 5.338, 10.933], [1.76, 1.511, 4.244], [3.817, 4.708, 7.34], [7.13, 9.098, 5.656], [9.924, 1.114, 5.24], [5.52, 6.472, 5.617], [10.732, 2.026, 2.654], [4.27, 10.044, 6.167], [1.162, 2.658, 7.504], [0.777, 5.067, 2.549], [9.044, 10.072, 3.661], [0.657, 2.888, 10.553], [5.321, 7.545, 0.218], [9.565, 2.117, 8.092], [1.896, 10.101, 3.029], [1.02, 5.351, 8.36], [2.035, 0.45, 0.589], [7.931, 9.218, 0.951], [6.084, 9.314, 8.474], [6.572, 3.846, 7.85]], "Sn": [[7.564, 5.299, 9.451], [4.478, 8.954, 9.927], [4.278, 5.462, 4.388], [0.261, 6.755, 3.531], [9.523, 8.065, 0.214], [9.258, 2.713, 3.959], [7.674, 2.234, 8.412], [7.851, 8.666, 7.694], [6.171, 8.601, 1.668], [1.261, 3.326, 3.461]], "Zn": [[6.466, 3.385, 5.97], [3.074, 8.508, 3.203], [4.805, 5.681, 0.504], [8.608, 10.78, 1.935], [7.957, 2.677, 0.818], [1.53, 9.323, 1.209], [2.373, 5.83, 1.721], [2.384, 3.456, 0.207], [1.026, 9.503, 9.566], [4.69, 3.592, 8.696]]}}, "run_times": ["r²SCAN response to a field in our DFT code, 4 runs (100 to 102 atoms): 28 to 35 s each on one H100."]}